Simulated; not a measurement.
{"material": "amorphous Ge₁₂As₇S₈₁", "nominal_atomic_percent": {"As": 7.0, "Ge": 12.0, "S": 81.0}, "how_its_cells_were_made": "A learned potential (a NEP) cooled 6 melts of about 100 atoms (starting temperature 1200 K) at 0.7 K/ps, under 0.3 GPa, and another, PET-MAD, annealed them. VASP, in r²SCAN+rVV10 without spin, then relaxed each glass's atoms and volume at 0 K. The melts were cooled under a load, which was chosen to bring six trial glasses near their measured densities. So fast a quench leaves more disorder than a real glass has, and the composition may really crystallise or unmix.", "cells": 6, "density": {"method": "The volume that VASP's r²SCAN+rVV10 gave after the learned potential's quench.", "known_error": "It was about 4% under the measured density in 32 chalcogenide glasses and films.", "g_per_cm3": 2.44}, "thermal_conductivity": {"method": "Calculated by the harmonic theory of Allen and Feldman, in r²SCAN+rVV10 without spin, by our plane-wave PAW DFT code. That relaxed each cell's atoms again at its volume, to 0.003 eV/Å, and found its force constants by perturbation theory, at 300 eV and Γ. They were interpolated to 4×4×4 wavevectors, with the long-ranged forces of the Born charges. Those forces are left out in cell 4, where the filled and empty levels at that k-point, which may be a defect's, lie within 0.5 eV, and the levels there are smeared by 0.05 eV. A mode's diffusivity sums its couplings to the others by the heat flux, and we gave that sum's delta function a Gaussian's standard deviation of 0.58 to 0.65 meV, which is four spacings of the lower half of the modes. The modes have Bose–Einstein statistics, and the structure is frozen at every temperature. Anharmonicity, the long free paths of sound waves, any electrons' heat and a film's interfaces are left out.", "known_error": "It usually reads low, and it failed its check on changes. For about 35 chalcogenide glasses and films at room temperature, it gave a median of about 0.75 of the measured value, and 0.6 to 1.15 for eight in ten. Most bulk selenides read about 0.7, as did Ge₂Sb₂Te₅, the best-measured film, while one laboratory's films and two Te-rich glasses mostly read high. It followed the changes among bulk Ge–Ga–Se glasses, but among like tellurides it did worse than assuming none. Other temperatures are unchecked, and many such glasses soften or crystallise below 600 K.", "numerical_tests": "In tests on about ten chalcogenide cells, another k-point moved the value at 300 K by up to 4%, and the recommended 500 eV by about 1% at most. Leaving out the Born charges' forces lowered it by 2 to 6%. VASP's force constants, with our own sum, gave 7% more in one cell. Twice the atoms moved GeSe₂'s by −1 ± 3%.", "at_300_k_w_per_m_k": 0.167, "its_standard_error_over_the_cells": 0.004, "by_cell_at_300_k_w_per_m_k": {"1": 0.167, "2": 0.178, "3": 0.176, "4": 0.165, "5": 0.163, "6": 0.154}, "thermal_diffusivity_at_300_k_mm2_per_s": 0.125, "by_temperature_w_per_m_k": {"100 K": 0.143, "150 K": 0.155, "200 K": 0.161, "250 K": 0.165, "300 K": 0.167, "400 K": 0.169, "500 K": 0.17, "600 K": 0.171}}, "minimum_thermal_conductivity": {"method": "Cahill and Pohl's formula, for comparison, with the speeds of sound from Voigt's averages of VASP's r²SCAN+rVV10 elastic constants. For those a learned potential proposed how the ions follow a strain.", "known_error": "It reads high. For about 35 chalcogenides, the value at 300 K was a median 1.3 times the measured one, and 1.1 to 2.1 for eight in ten. Such cells' Young's moduli average about 14% under the measured ones, so the speeds are probably a little low.", "longitudinal_and_transverse_speeds_km_per_s": [2.45, 1.27], "at_300_k_w_per_m_k": 0.3, "at_high_temperature_w_per_m_k": 0.31}, "thermodynamics": {"method": "Our harmonic sums over the same r²SCAN+rVV10 modes of our DFT code, at constant volume.", "known_error": "They weren't checked against measurements. They leave out anharmonicity, expansion, the glass transition and the configurational entropy.", "heat_capacity_j_per_g_k": {"100 K": 0.322, "150 K": 0.419, "200 K": 0.482, "250 K": 0.523, "300 K": 0.549, "400 K": 0.579, "500 K": 0.594, "600 K": 0.603}, "vibrational_entropy_at_300_k_j_per_k_and_mole_of_atoms": 32.1, "zero_point_energy_mev_per_atom": 42.3}, "vibrations": {"method": "Our sums over the same harmonic r²SCAN+rVV10 modes and Allen–Feldman diffusivities of our DFT code, with the cells pooled. A participation ratio is 1 where all atoms share a mode's energy equally.", "known_error": "They weren't checked against measurements. In four cells of various glasses, VASP's wavenumbers agreed within about 5 cm⁻¹ (root mean square). So small a cell describes the lowest band poorly, and overstates a localised mode's participation ratio.", "columns": ["per cent of the modes", "their mean diffusivity in mm²/s", "per cent of the conductivity at 300 K", "their mean participation ratio at Γ", "per cent of the infrared intensity at Γ, by the Born charges of cells 1, 2, 3, 5 and 6"], "by_wavenumber_per_cm": {"0 to 50": [10.9, 0.386, 38.2, 0.47, 0.2], "50 to 100": [16.4, 0.213, 31.6, 0.45, 0.9], "100 to 150": [13.7, 0.129, 15.7, 0.38, 3.4], "150 to 200": [11.2, 0.073, 7.0, 0.27, 5.5], "200 to 250": [7.3, 0.025, 1.5, 0.14, 2.8], "250 to 300": [2.8, 0.004, 0.1, 0.05, 3.5], "300 to 350": [8.1, 0.021, 1.3, 0.1, 21.4], "350 to 400": [12.4, 0.042, 3.6, 0.17, 47.0], "400 to 450": [7.7, 0.018, 0.9, 0.09, 12.4], "450 to 500": [7.4, 0.003, 0.2, 0.05, 2.6], "500 to 550": [2.0, 0.002, 0.0, 0.03, 0.4], "550 to 600": [0.1, 0.0, 0.0, 0.02, 0.0]}}, "dielectric_response": {"method": "Perturbation theory in r²SCAN+rVV10 by our DFT code, on one shifted k-point, with the ions' part from the harmonic modes at Γ. One soft mode can dominate that part in a cell, so these are medians over cells 1, 2, 3, 5 and 6.", "known_error": "These weren't checked against measurements, and defect levels in a quenched cell's gap can inflate them. In 99 chalcogenide cells the electronic constant was a median 6% above that of a method in VASP, and the static one 9%.", "electronic_dielectric_constant": 4.71, "static_dielectric_constant": 5.67, "mean_born_charges_e": {"As": 1.56, "Ge": 2.47, "S": -0.49}}, "run_times": ["r²SCAN+rVV10 relaxation, perturbation theory with a field and Allen–Feldman sums in our DFT code, 5 runs (97 to 103 atoms): 360 to 787 s each on 16 vCPUs (AMD EPYC).", "r²SCAN+rVV10 relaxation, perturbation theory and Allen–Feldman sums in our DFT code (103 atoms): 500 s on 16 vCPUs (AMD EPYC)."]}